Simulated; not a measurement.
{"formula": "MnMo2Se4S2", "space_group": "Cc", "property": "magnetic ordering temperature, exchange couplings and magnons", "method": {"name": "r²SCAN linear response, with a classical Monte Carlo", "program": "The DFT code and UppASD 6.0.2"}, "notes": ["These values belong to the calculated collinear order, which may well not be the real one, and another order would have others.", "The spins are turned slightly, with all the electrons free to relax, and the energy is mapped on E = −Σ J e·e over pairs of unit vectors, so a positive J favours parallel spins.", "The model leaves out anisotropy, which can hold a collinear order against a small gain.", "The Curie–Weiss temperature is much rougher than an ordering temperature, and can have the wrong sign where couplings compete.", "A coupling's neighbours are the number of such pairs that an atom of its first site has, on average.", "With the same couplings, quantum spins S would have mean-field and Curie–Weiss temperatures (S + 1)/S times as large as these classical ones.", "The remaining notes are on the crystal's structure and ground state.", "Without a U, the gap in r²SCAN+rVV10 of a compound with moments on an open d shell can be several times too narrow.", "r²SCAN+rVV10 can choose the wrong magnetic order, or give one to a crystal that really has none."], "caution": "Some of these results are doubtful; see the notes after them.", "values": {"neel_temperature_K": null, "mean_field_temperature_K": null, "curie_weiss_temperature_K": -1010, "model_keeps_the_order": false, "magnon_bandwidth_meV": null, "mean_spins_with_what_they_induce_μB": {"Mn": 2.58}, "chief_couplings": [{"pair": "Mn–Mn", "distance_Å": 3.26, "neighbours": 2, "spins": "opposed", "J_meV": -52.3}, {"pair": "Mn–Mn", "distance_Å": 3.29, "neighbours": 2, "spins": "opposed", "J_meV": -38.1}, {"pair": "Mn–Mn", "distance_Å": 3.33, "neighbours": 2, "spins": "parallel", "J_meV": -36.0}, {"pair": "Mn–Mn", "distance_Å": 5.64, "neighbours": 2, "spins": "parallel", "J_meV": 2.9}, {"pair": "Mn–Mn", "distance_Å": 5.76, "neighbours": 2, "spins": "opposed", "J_meV": -2.5}, {"pair": "Mn–Mn", "distance_Å": 6.59, "neighbours": 2, "spins": "parallel", "J_meV": -1.9}, {"pair": "Mn–Mn", "distance_Å": 6.59, "neighbours": 2, "spins": "opposed", "J_meV": -1.1}, {"pair": "Mn–Mn", "distance_Å": 6.59, "neighbours": 2, "spins": "opposed", "J_meV": -0.2}]}, "structure": {"cell": {"a": 37.712, "b": 3.29, "c": 5.715, "beta": 92.87}, "sites": [["Mn", "4a", 0, 0.2396, 0], ["Mo", "4a", 0.1623, 0.2501, 0.3881], ["Mo", "4a", 0.3363, 0.2499, 0.7791], ["Se", "4a", 0.1182, 0.2499, 0.7066], ["Se", "4a", 0.2064, 0.2499, 0.7358], ["Se", "4a", 0.2922, 0.25, 0.4314], ["Se", "4a", 0.3804, 0.2501, 0.4606], ["S", "4a", 0.0366, 0.2559, 0.3462], ["S", "4a", 0.4633, 0.2438, 0.822]], "relaxed_in": "r²SCAN+rVV10", "starting_structure": "a calculated one from the Alexandria database"}, "ground_state": {"method": "r²SCAN+rVV10", "program": "dft", "energy_above_hull_meV_per_atom": 96, "magnetic_order": "antiferromagnetic", "kind_of_order_is_decided_in_this_method": false}, "notes_on_the_results": {"notes": ["In this calculation it is an insulator, with a gap of 0.34 eV. That is judged on a k-mesh, between whose points so narrow a gap may close.", "All of one atom's couplings add up to: Mn +115 meV. In such a sum each counts as positive where it favours this order. The model fades them out between 7 and 14 Å, and each sum is of the faded ones, though the chief couplings are given whole. In the model, parallel spins lie 188 meV per spin above this order, with the structure held.", "Cooled in UppASD, the model ends in a spiral or canted state, 6.8 meV per spin below this order. That gain is 10.6% of the cooled state's energy. In that state the Mn–Mn pairs at 3.29 Å that are opposed in this order have a mean cosine of −0.42, and the Mn–Mn pairs at 3.33 Å that are parallel in this order have a mean cosine of −0.30.", "In a classical Monte Carlo (UppASD) the cooled state orders at 125 K, against 499 K in mean field. Since that state isn't the collinear order that was calculated, neither of its temperatures is given as a value. Couplings from small turns may not hold so far from the calculated order, so they suggest only that turning some spins would lower it. In one direction its order has next to no stiffness, since its layers or chains are hardly coupled or since couplings cancel, and a lone layer or chain of such spins never quite orders. So the Monte Carlo's figure is only an estimate: the temperature at which the order spreads across the finite sample that was simulated, or across one of its layers. Whether and where the real crystal orders would depend on its anisotropy and on quantum fluctuations, which are left out.", "The response is on a k-mesh of 50 points, with a smearing of 0.05 eV.", "For Cr, Mn, Fe and Ni, r²SCAN's couplings are usually too strong (judging by Alaei et al., arXiv:2504.15764). Classical spins order too low, which partly hides that in the temperature.", "The remaining notes are on the crystal's structure and ground state.", "The crystal's relaxation began in space group P3m1 with 9 atoms in the primitive cell, and didn't keep that symmetry.", "The magnetic order is undecided, since the states that were compared may fill their orbitals differently."]}, "run_times": {"this_property": ["r²SCAN single point (36 atoms, 24 k-points, spin-polarised, light settings): 36 s on 16 vCPUs (AMD EPYC).", "r²SCAN single point with exchange couplings (36 atoms, 50 k-points, spin-polarised): 13 min on 60 vCPUs (Intel Xeon).", "UppASD, classical Heisenberg Monte Carlo temperature scan with the model's ground state (4 spins and 120 couplings per cell, supercells of some thousands of spins): 4.7 min on 2 vCPUs (AMD EPYC).", "Together these used 14 vCPU-hours."]}}